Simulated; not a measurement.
{"formula": "Rh2MnSb", "space_group": "I4/mmm", "property": "relaxed structure and formation energy", "method": {"name": "r²SCAN", "program": "dft", "known_error": "On magnetic metals in our tests, it missed measured formation enthalpies by 0.08 eV per atom and volumes by 2% on average."}, "notes": ["A learned potential took the relaxation's first steps, and DFT finished it. No distortion of lower symmetry was looked for, except any that an order of spins or orbitals brings, so the crystal may be unstable against one.", "The values with spin–orbit coupling rest on a further run, with no atom moved and the spins started along c. All the others leave it out.", "The hull is built from a list of measured and predicted phases of these elements, in the same method. Most of those were relaxed by a learned potential and then loosely by DFT, which in a few left the potential's cell as it was.", "In our tests the cohesive energies of 22 transition metals missed by 0.4 eV per atom on average, and a compound carries its elements' errors in proportion.", "The states at the Fermi level are averaged over about 0.1 eV.", "r²SCAN can give a metal moments that are too large, or that the real one lacks, and can choose the wrong order."], "values": {"formation_energy_eV_per_atom": -0.499, "energy_above_hull_meV_per_atom": 29, "cohesive_energy_eV_per_atom": 4.66, "band_gap_eV": 0.0, "states_at_fermi_level_per_eV_per_atom": 0.32, "unenhanced_sommerfeld_coefficient_mJ_per_K2_per_mol_of_atoms": 0.76, "density_g_per_cm3": 10.38, "volume_Å3_per_atom": 15.29, "magnetic_order": "ferromagnetic", "kind_of_order_is_decided_in_this_method": true, "net_moment_μB_per_formula_unit": 4.47, "formation_energy_with_spin_orbit_eV_per_atom": -0.492, "band_gap_with_spin_orbit_eV": 0.0, "states_at_fermi_level_with_spin_orbit_per_eV_per_atom": 0.33, "dimensions_of_bonding": 3, "is_polar": false, "nearest_neighbours_Å": {"Rh–Mn": 2.73, "Rh–Sb": 2.73}, "neighbours": {"Rh": "4 Mn at 2.73 Å, 4 Sb at 2.73 Å and 4 Rh at 2.94 Å [cuboctahedron]", "Mn": "8 Rh at 2.73 Å and 4 Sb at 2.94 Å [cuboctahedron]", "Sb": "8 Rh at 2.73 Å and 4 Mn at 2.94 Å [cuboctahedron]"}, "lowest_mixture_of_other_formulas": [{"formula": "Mn3Rh4Sb", "space_group": "I4/mmm", "share_of_atoms": 0.667, "formation_energy_eV_per_atom": -0.53, "structure_is_by_analogy": true}, {"formula": "RhSb", "space_group": "Pnma", "share_of_atoms": 0.333, "formation_energy_eV_per_atom": -0.524, "structure_is_from": "the Materials Project"}], "energy_above_that_mixture_meV_per_atom": 29}, "structure": {"cell": {"a": 4.158, "c": 7.078}, "sites": [["Rh", "4d", 0, 0.5, 0.25], ["Mn", "2a", 0, 0, 0], ["Sb", "2b", 0, 0, 0.5]], "relaxed_in": "r²SCAN", "before_relaxation": {"source": "a calculated one from the Materials Cloud three-dimensional crystals database, as copied in the data set Massive Atomic Diversity", "space_group": "I4/mmm", "cell": {"a": 4.087, "c": 7.108}, "sites": [["Rh", "4d", 0, 0.5, 0.25], ["Mn", "2a", 0, 0, 0], ["Sb", "2b", 0, 0, 0.5]]}}, "notes_on_the_results": {"notes": ["The formation energy is relative to fcc Rh, antiferromagnetic δ-Mn (lower in r²SCAN than its usual form) and rhombohedral Sb.", "Another structure of this formula, one built by analogy with a form of Co₂MnSb, in space group Fm-3m, lies 32 meV per atom above the crystal.", "The relaxed crystal is itself among the listed phases, one from Alexandria."]}, "run_times": {"relaxation_and_ground_state": ["r²SCAN single point, 7 runs (spin-polarised): from 4 s (4 atoms, 144 k-points) to 10 s (8 atoms, 432 k-points, light settings) on 4 vCPUs (AMD EPYC), summing to 52 s.", "r²SCAN single point, 7 runs (spin-polarised): from 7 s (8 atoms, 500 k-points, light settings) to 45 s (8 atoms, 810 k-points) on 16 vCPUs, summing to 2.6 min.", "r²SCAN relaxation (4 atoms, 600 k-points, spin-polarised, 5 steps): 26 s on 4 vCPUs (AMD EPYC).", "r²SCAN relaxation, 3 runs (spin-polarised, 5 steps): from 33 s (16 atoms, 243 k-points) to 78 s (4 atoms, 3,456 k-points) on 16 vCPUs (AMD EPYC), summing to 3.0 min.", "r²SCAN single point with band energies (4 atoms, 3,456 k-points, bands at 301 k-points, spin-polarised): 36 s on 16 vCPUs (AMD EPYC).", "r²SCAN single point with density of states (4 atoms, 14×14×14 k-mesh, spin-polarised): 25 s on 16 vCPUs (AMD EPYC).", "r²SCAN+SOC single point with density of states (4 atoms, 14×14×14 k-mesh): 39 s on 16 vCPUs (AMD EPYC).", "Together these used 2.0 vCPU-hours."]}}